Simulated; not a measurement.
{"property": "capture of carriers at a defect's level", "host": "α-quartz SiO₂", "formula": "SiO2", "space_group": "P3_221", "defect": "F on a site of O next to F on a site of O", "symbol": "F_O–F_O", "level": "(+2/+1)", "series": ["Capture at the levels of F_O–F_O in α-quartz SiO₂", "Capture at the (+2/+1) level of F_O in α-quartz SiO₂, alone and with a neighbouring defect"], "method": "Every value is calculated by DFT, and not measured, in our plane-wave PAW DFT code. Each is under its method's name: the screened hybrid HSE06; DD-r²SCAN, which is r²SCAN with a share of 1/ε∞ = 0.417 of unscreened exact exchange; the middle-range hybrid HISS; or plain r²SCAN, whose gap is too narrow. The cell has 144 sites, on r²SCAN's lattice, with one mean-value k-point and smooth cutoffs centred on 510 eV (HSE06 and HISS) and 570 eV (DD-r²SCAN and r²SCAN). Each charge's start came from a search of many sites, shapes and spins in r²SCAN and HSE06, on an earlier build. HSE06 relaxed those starts. To find two states that a downhill path joins, one charge's structure is then given the other charge and relaxed. Each method relaxed both states at those spins, and followed each along the line through the minima, with closed shells kept unpolarised. Lower electronic states were searched for at both minima's structures, and not at the other points. The points take a looser SCF tolerance than the default, which moved a test's energy by under 0.2 meV. Where the carrier leaves its orbital on the defect, the difference of the two curves is extended as a straight line. Levels have Kumagai and Oba's correction (Phys. Rev. B 89, 195205), and count from that method's own band edges. The ions beyond the cell are added, as a second vibration that a point charge displaces, to the relaxation energies, Huang–Rhys factors, light, barriers and cross-sections. Cross-sections follow Alkauskas, Yan and Van de Walle (Phys. Rev. B 90, 075202), on each method's anharmonic curves. All take HSE06's electron–phonon coupling with the bands within 26 meV of the edge, uncorrected for the cell's charge, and a point charge's Sommerfeld factor at HSE06's harmonic mean mass. That analysis is by our own code. There is no spin–orbit coupling, dispersion term, vibrational entropy or narrowing of the gap by vibrations.", "lab_check": {"result": "This kind missed most of the marks that were set before it was compared with measurements. Only its levels passed. The figures are HSE06's, mostly for Si, Ge and GaN, and no gate oxide or silicon nitride was checked.", "levels": "Passed in HSE06 and DD-r²SCAN, and missed in the other two. 55 of 57 were found, and missed by 0.13 eV on average (10% of the gap), and by up to 0.67. DD-r²SCAN's missed by 0.13, HISS's by 0.18 and r²SCAN's by 0.28. Differences within a host missed by 0.14 eV, which is 90% of their mean size, though those over 0.2 eV had the right sign in 93% of pairs. The only three in oxides (Ga₂O₃ and ZnO) were all about 0.4 eV too shallow (34 to 71% of their depth). HSE06's gaps of GaN and AlN are 8% too narrow, and the other hybrids' 5 to 16% too wide. Oxides' gaps may be further off.", "relaxation_energies": "Missed. 20 were too large by 0.17 eV on average (53% of the measured mean), as an offset and not a factor, and the other hybrids' were larger still. In GaN about 0.07 eV of that comes from how the measured ones are defined. Changes within a host were good to 28%, and those over 0.1 eV had the right sign in 96% of pairs. Ten phonon energies were 37% too low, largely as they leave out the ions beyond the cell.", "light": "Missed. All 16 energies were too low, by 0.45 eV on average (17%; DD-r²SCAN's missed by 12% and HISS's by 11%) and by up to 1.3 in ZnO, though changes over 0.2 eV within a host all had the right sign. Ten widths in GaN were within 11% on average, but their order was unreliable.", "cross_sections": "Missed badly. 30 of 44 got a value. The 16 that release under three times their relaxation energy were off by a median factor of 10, and by up to 10⁵. The other 14 were off by a median factor of about 6,000, and by up to 10¹⁰ or more, nearly all too low, as were all 7 at attractive centres.", "barriers": "Missed. The cross-sections' own had a value for only 11, which missed by 0.02 eV on average, or as much as their size. Of the 16 classical barriers on the curves, 8 were under 0.1 eV, and the rest were 0.12 to 2.3 eV. So a high barrier or a small cross-section here doesn't show that the real capture is slow."}, "known_error": "A random sample, of 69 levels of 25 defects, was repeated in HSE06 in a cell about twice as large, at one k-point. In gaps over 2 eV the levels moved by 0.3% of the gap on average, the relaxation energies by 1.5% of their mean and the barriers by 5% of theirs. In narrower gaps those were 1.3%, 7% and 27%, the last mostly in a few cases. Cross-sections typically moved under twofold, but at worst by over 10⁵ (in Ge). By the later, fuller set of those repeats, about one in nine distances between the minima, and one in seven Huang–Rhys factors, moved by 10% or more. Searching 26 crossings in all coordinates changed their barriers by about 20% of their mean, and lowered 5 by over 0.1 eV. In a small cell, VASP's HSE06 repeated 172 sums of the two relaxation energies to 0.3% of their mean in the wider gaps, and to 0.5% in the narrower. In one more it ended in another electronic state, and was 55% higher. A barrier that rests on an extended curve is rough. Searching 61 defects again, with three times the random moves, found a lower state at 7 of their 183 stable charges (4%).", "definitions": "Q is the mass-weighted distance along the straight line from the higher charge's minimum (x = 0) to the lower's (x = 1). A charge's relaxation energy is its energy at the other's structure above its own minimum. Its phonon energy is from the cell's curvature along Q about that minimum, and its Huang–Rhys factor counts the phonons in its relaxation. A barrier on the curves is the least classical energy at which the two states meet, with the carrier at its band's edge. Tunnelling or a crossing off the line can make a real activation energy far lower, and a repulsive centre's field adds to it. Marcus's is (released − λ)²/4λ, for the mean relaxation energy λ, where the two are within twofold. A capture is inverted if it releases more than the final charge's relaxation energy. Light's energies are vertical ones, between the level and that band's edge. They're given where they lie in the gap and both charges keep the carrier on the defect, and don't show that it glows. A width is at half height, for a Gaussian. It takes one vibration along the line for all those in the cell, and so is narrower than they would give wherever soft and stiff ones both take part. A cross-section is for direct capture by many phonons alone, into one final structure, and is the coefficient over √(3kT/m), with the density-of-states mass. It leaves out capture through excited or hydrogen-like states, other vibrations, Auger capture and light, so a real one can be far larger. The carrier is taken to be in its band, though many oxides trap holes by themselves. A host's atom between the sites, with an empty site beside it, has sometimes just swung aside by about 1 Å, with its bonds whole. A small v is a vacancy.", "notes_with_values_in_HSE06_unless_they_name_another_method": ["Some of these results are doubtful; see the notes after them."], "band_gap_eV": {"HSE06": 7.82, "DD-r²SCAN": 10.58, "HISS": 8.97, "r²SCAN": 6.61}, "level_above_valence_band_eV": {"HSE06": 4.87, "DD-r²SCAN": 6.49, "HISS": 5.62, "r²SCAN": 3.91}, "distance_between_the_minima_u½Å": {"HSE06": 9.72, "DD-r²SCAN": 10.74, "HISS": 10.47, "r²SCAN": 9.51}, "longest_move_of_an_atom_Å": {"HSE06": 0.72, "DD-r²SCAN": 0.73, "HISS": 0.73, "r²SCAN": 0.72}, "part_of_each_relaxation_energy_from_ions_beyond_the_cell_eV": 0.33, "states": [{"charge": 2, "net_spin_μB": 0, "structure_in_HSE06": "One Si lies between the sites, with 4 O at 1.58 to 1.82 Å. One F lies on a 2-fold site of O, with 1 Si at 1.58 Å. One F lies on a 2-fold site of O, with 2 Si at 1.73 to 1.76 Å. A 4-fold site of Si is empty, 1.39 Å from the Si, 1.72 Å from the F and 4.40 Å from the F.", "relaxation_energy_eV": {"HSE06": 2.82, "DD-r²SCAN": 3.01, "HISS": 3.0, "r²SCAN": 2.69}, "phonon_energy_meV": {"HSE06": 30, "DD-r²SCAN": 31, "HISS": 30, "r²SCAN": 30}, "Huang_Rhys_factor": {"HSE06": 85.0, "DD-r²SCAN": 89.0, "HISS": 91.0, "r²SCAN": 81.0}}, {"charge": 1, "net_spin_μB": 1, "structure_in_HSE06": "One F lies 0.38 Å from a 2-fold site of O, with 1 Si at 1.57 Å. One F lies on a 2-fold site of O, with 2 Si at 1.74 to 1.76 Å. Those two atoms are 3.32 Å apart.", "relaxation_is_a_rough_one_from_an_extended_curve_in": "HSE06, DD-r²SCAN, HISS and r²SCAN", "relaxation_energy_eV": {"HSE06": 3.41, "DD-r²SCAN": 4.17, "HISS": 3.99, "r²SCAN": 3.01}, "phonon_energy_meV": {"HSE06": 17, "DD-r²SCAN": 17, "HISS": 17, "r²SCAN": 18}, "Huang_Rhys_factor": {"HSE06": 180.0, "DD-r²SCAN": 230.0, "HISS": 220.0, "r²SCAN": 160.0}}], "electron_capture": {"reaction": "F_O–F_O(+2) + e⁻ → F_O–F_O(+1)", "centre": "attractive", "energy_released_eV": {"HSE06": 2.95, "DD-r²SCAN": 4.09, "HISS": 3.36, "r²SCAN": 2.7}, "barrier_rests_on_an_extended_curve_in": "HSE06, DD-r²SCAN, HISS and r²SCAN", "barrier_on_the_curves_eV": {"HSE06": 0.03, "DD-r²SCAN": 0.0, "HISS": 0.05, "r²SCAN": 0.02}, "Marcus's_barrier_eV": {"HSE06": 0.0, "DD-r²SCAN": 0.02, "HISS": 0.0, "r²SCAN": 0.0}, "absorbed_light_that_frees_the_carrier_eV": {"HSE06": 5.77, "DD-r²SCAN": 7.11, "HISS": 6.36, "r²SCAN": 5.39}, "doubts_on_the_cross_section": "A value over 8.7e-14 cm² passes what s-wave scattering allows at 300 K, so it only shows that the capture is very fast.", "direct_multiphonon_cross_section_at_300_K_cm²": {"HSE06": 7.9e-13, "DD-r²SCAN": 2.2e-12, "HISS": 4.4e-13, "r²SCAN": 1.2e-12}, "its_range_among_the_hybrids_in_decades": 0.7, "in_HSE06": {"coupling_eV_per_u½Å": 0.018, "coupling_taken_at": "F_O–F_O(+1)", "Sommerfeld_factor_at_300_K": 51.0, "coefficient_at_300_K_cm³_per_s": 1.3e-05, "cross_section_cm²": {"150 K": 1.4e-12, "450 K": 5.6e-13}, "its_activation_energy_near_300_K_eV": -0.02}}, "hole_capture": {"reaction": "F_O–F_O(+1) + h⁺ → F_O–F_O(+2)", "centre": "repulsive", "energy_released_eV": {"HSE06": 4.87, "DD-r²SCAN": 6.49, "HISS": 5.62, "r²SCAN": 3.91}, "barrier_on_the_curves_eV": {"DD-r²SCAN": "not found, as the level stops moving", "HISS": "not found, as the level stops moving"}, "Marcus's_barrier_eV": {"HSE06": 0.25, "DD-r²SCAN": 0.58, "HISS": 0.32, "r²SCAN": 0.1}, "emitted_light_eV": {"HSE06": 2.05, "DD-r²SCAN": 3.47, "HISS": 2.62, "r²SCAN": 1.21}, "its_width_at_0_K_eV": {"HSE06": 0.54, "DD-r²SCAN": 0.53, "HISS": 0.54, "r²SCAN": 0.54}, "doubts_on_the_cross_section": "A point charge overstates the repulsion of so heavy or weakly screened a carrier.", "direct_multiphonon_cross_section_at_300_K_cm²": {"HSE06": "under 1e-24", "r²SCAN": "under 1e-24"}, "in_HSE06": {"coupling_eV_per_u½Å": 0.0087, "coupling_taken_at": "F_O–F_O(+1)", "Sommerfeld_factor_at_300_K": 4.2e-10}}, "agreement_between_methods": {"the_level_lies": {"in the gap's upper half": "HSE06, DD-r²SCAN, HISS and r²SCAN"}, "the_lower_barrier_on_the_curves_is": {"the electron's": "HSE06 and r²SCAN"}, "the_electron's_capture_is": {"not inverted": "HSE06, DD-r²SCAN, HISS and r²SCAN"}, "the_hole's_capture_is": {"inverted": "HSE06, DD-r²SCAN, HISS and r²SCAN"}, "range_of_λ_among_the_hybrids_as_percent_of_its_mean": 14}, "atoms_in_HSE06": {"orbital_that_takes_the_carrier": "By Löwdin's projections at x = 0.5 and one k-point, which can make like atoms differ, it has 58% on Si1 (mostly s), 10% on O4 (mostly p), 7% on O1 (mostly p), 6% on O2 (mostly p) and 5% on O3 (mostly p), and 1% on the half of the atoms that is furthest from the defect.", "bonds_and_near_distances_that_change_most_Å_from_+2_to_+1": ["Si1–O4 1.824 → 2.915", "O4–Si6 1.776 → 1.608", "Si5–O4 1.767 → 1.605", "Si1–O1 1.579 → 1.629", "O5–Si7 1.641 → 1.598", "Si1–O2 1.580 → 1.622"], "columns": "atom | place at x = 0, in Å from the defect's middle | move to x = 1, in Å | moments at x = 0 and 1, in μB | Bader charges likewise", "nearest_atoms": ["Si1 | 0.96 -0.68 2.08 | -0.32 -0.11 -0.36 | 0.00 0.58 | 3.33 2.56", "F1 | -1.04 0.12 -0.16 | -0.12 0.41 0.02 | 0.00 0.00 | -0.87 -0.87", "F2 | 0.07 0.85 -3.09 | 0.04 0.07 -0.09 | 0.00 0.00 | -0.90 -0.90", "O1 | -0.14 -1.81 2.13 | -0.57 0.11 -0.42 | 0.00 0.07 | -1.66 -1.67", "O2 | 1.71 -0.62 0.69 | -0.47 -0.07 -0.48 | 0.00 0.08 | -1.67 -1.68", "Si2 | -2.51 -0.08 -0.69 | -0.05 0.15 0.02 | 0.00 0.00 | 3.36 3.36", "O3 | 0.37 0.71 2.57 | -0.12 -0.04 -0.26 | 0.00 0.07 | -1.66 -1.67", "Si3 | 1.10 2.04 -2.35 | 0.01 0.07 -0.04 | 0.00 0.00 | 3.35 3.35", "Si4 | -0.03 -0.37 -4.35 | 0.05 -0.01 0.00 | 0.00 0.00 | 3.34 3.35", "O4 | 2.28 -1.02 3.30 | 0.39 -0.15 0.49 | 0.00 0.06 | -1.69 -1.69", "Si5 | 3.45 -2.27 2.86 | 0.07 -0.04 0.17 | 0.00 0.03 | 3.33 3.35", "Si6 | 2.42 0.02 4.73 | 0.12 -0.01 0.13 | 0.00 0.01 | 3.33 3.35", "O5 | 4.19 -2.87 4.15 | 0.30 -0.08 0.00 | 0.00 0.00 | -1.67 -1.67", "Si7 | 4.82 -4.25 4.76 | 0.14 -0.08 0.03 | 0.00 0.00 | 3.35 3.35"]}, "curves_in_HSE06": {"columns": "x | Q in u½Å | the cell's energy in eV above its own minimum, of F_O–F_O(+2) | of F_O–F_O(+1). Brackets mark a point that the curve leaves out, as one charge's electrons are changing their state there or before it, and a dash one that wasn't obtained.", "points": ["-0.37 | -3.61 | 2.673 | (4.672)", "-0.30 | -2.90 | 1.457 | (3.472)", "-0.21 | -2.08 | 0.631 | (2.660)", "-0.15 | -1.50 | 0.288 | (2.323)", "0.00 | 0.00 | 0.000 | (2.018)", "0.17 | 1.62 | 0.189 | (1.963)", "0.33 | 3.24 | 0.585 | 1.463", "0.50 | 4.86 | 1.045 | 0.836", "0.67 | 6.48 | 1.516 | 0.369", "0.83 | 8.10 | 1.989 | 0.093", "1.00 | 9.72 | 2.483 | 0.000", "1.21 | 11.72 | 3.171 | 0.146", "1.41 | 13.74 | 4.033 | 0.618", "1.61 | 15.68 | 5.104 | 1.423", "1.81 | 17.60 | 6.495 | 2.626"]}, "host_crystal": {"primitive_cell_Å": ["4.9192 0.0000 0.0000", "-2.4596 4.2602 0.0000", "0.0000 0.0000 5.4160"], "supercell_matrix": [[-2, 1, 0], [-2, -3, 0], [2, 1, 2]], "nearest_image_Å": 13, "means_over_directions_in_r²SCAN": {"optical_permittivity": 2.4, "static_permittivity": 4.5, "mean_longitudinal_optical_phonon_meV": 124}, "masses_of_one_band_and_valley_in_HSE06": {"electron": {"density_of_states": 0.49, "harmonic_mean": 0.49}, "hole": {"density_of_states": 4.2, "harmonic_mean": 3.0}}}, "notes_on_the_results": {"notes_with_values_in_HSE06_unless_they_name_another_method": ["F_O–F_O(+1) is never the lowest charge (a negative U), by at least 1.46 eV: +2 and 0 are equal at 3.40 eV from the valence band's edge.", "In the search for starts this pair at +2 lay above its separated parts at every Fermi level, so there it isn't bound, and would last only while they can't move.", "In HSE06, DD-r²SCAN, HISS and r²SCAN an atom moves by over 0.6 Å, so one straight vibration describes the change only roughly.", "In DD-r²SCAN and HISS the level stops moving along the line before it reaches the valence band. An excited state, which an extended curve may follow, or other motions could still take it there, so this doesn't show that holes are captured slowly.", "A level that involves a strongly relaxed state can depend on the cell. "]}, "run_times": ["HSE06 relaxation and search for lower electronic states in our DFT code, 3 runs (144 atoms): 17 to 44 s each on one H100.", "HSE06 in our DFT code: both charges' relaxations, the points of both curves, and the searches for lower electronic states (144 atoms): 124 s on one H100.", "HSE06 relaxation of the perfect supercell, and band edges in the primitive cell, in our DFT code (144 atoms): 15 s on one H200.", "HSE06 electron–phonon couplings with the band edges in our DFT code (144 atoms): 117 s on one H100.", "DD-r²SCAN in our DFT code: both charges' relaxations, the points of both curves, and the searches for lower electronic states (144 atoms): 213 s on one H100.", "DD-r²SCAN relaxation of the perfect supercell, and band edges in the primitive cell, in our DFT code (144 atoms): 16 s on one H200.", "HISS in our DFT code: both charges' relaxations, the points of both curves, and the searches for lower electronic states (144 atoms): 237 s on one H100.", "HISS relaxation of the perfect supercell, and band edges in the primitive cell, in our DFT code (144 atoms): 24 s on one H200.", "r²SCAN in our DFT code: both charges' relaxations, the points of both curves, and the searches for lower electronic states (144 atoms): 708 s on 32 vCPUs (AMD EPYC 9755).", "r²SCAN relaxation of the perfect supercell, and band edges in the primitive cell, in our DFT code (144 atoms): 10 s on 32 vCPUs (AMD EPYC)."]}